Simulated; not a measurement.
{"formula": "Bi2TeS2", "space_group": "R3m", "property": "dielectric response", "method": {"name": "r²SCAN perturbation theory for the field, and r²SCAN+rVV10 finite displacements for the vibrations, at 0 K", "program": "dft", "known_error": "In our tests of r²SCAN on salts of Pb or Bi, without spin–orbit coupling, the static permittivity was typically 17% from the measured one and up to 68% (12 crystals), and the electronic permittivity was typically 26% too low where it was over 10 (6 crystals)."}, "notes": ["r²SCAN can greatly overstate the polar distortion of a salt of Pb or Bi, and the frequencies and the static permittivity may then be well off.", "The indices and the reflectance, at normal incidence, hold well below the gap and above the vibrations, and the polarisability is by Clausius and Mossotti's relation. A single permittivity is a mean over directions, and the single index and the reflectance follow from the mean electronic permittivity. The principal indices are listed lowest first, and the birefringence is their spread.", "Tensors have x along a and y in the plane of a and b, and a Born tensor is that of the atom at its site's listed position, with a row for each direction of the field. An element's sites are numbered in the structure's order.", "The listed frequencies are harmonic, at Γ and transverse, with each degenerate set given once. Stability away from Γ wasn't calculated.", "The static permittivity is for a cell that keeps its shape, so it leaves out any part from a piezoelectric strain.", "The remaining notes are on the crystal's structure and ground state.", "The ground state's two gaps alone don't show whether spin–orbit coupling has inverted the bands.", "Without spin–orbit coupling, the gap in r²SCAN+rVV10 of a compound of Pb, Bi or Po can be far wider than the real one, as it is in PbTe and Bi₂Te₃.", "With spin–orbit coupling a gap in r²SCAN+rVV10 is usually too narrow, unless the bands are inverted, so it needn't be nearer the real one than the gap without."], "caution": "Some of these results are doubtful; see the notes after them.", "structure": {"cell": {"a": 4.135, "c": 29.173}, "sites": [["Bi", "3a", 0, 0, 0], ["Bi", "3a", 0, 0, 0.2097], ["Te", "3a", 0, 0, 0.3957], ["S", "3a", 0, 0, 0.6035], ["S", "3a", 0, 0, 0.829]], "relaxed_in": "r²SCAN+rVV10", "starting_structure": "a calculated one, made by putting other elements into a structure from the Materials Project or the Crystallography Open Database and relaxing it with the learned potential PET-OMat"}, "values": {"static_permittivity": 62.3, "electronic_permittivity": 15.0, "ionic_permittivity": 47.3, "refractive_index": 3.87, "principal_refractive_indices": [3.22, 4.159, 4.159], "birefringence": 0.939, "reflectance_below_the_gap": 0.347, "electronic_polarisability_Å3_per_formula_unit": 28.3, "static_permittivity_tensor": [[86.3, 0, 0], [0, 86.3, 0], [0, 0, 14.3]], "electronic_permittivity_tensor": [[17.3, 0, 0], [0, 17.3, 0], [0, 0, 10.4]], "born_charges_e": [{"site": "Bi1", "mean": 4.21, "tensor": [[5.18, 0, 0], [0, 5.18, 0], [0, 0, 2.26]]}, {"site": "Bi2", "mean": 5.56, "tensor": [[6.98, 0, 0], [0, 6.98, 0], [0, 0, 2.72]]}, {"site": "Te", "mean": -1.65, "tensor": [[-2.4, 0, 0], [0, -2.4, 0], [0, 0, -0.16]]}, {"site": "S1", "mean": -4.48, "tensor": [[-5.15, 0, 0], [0, -5.15, 0], [0, 0, -3.15]]}, {"site": "S2", "mean": -3.63, "tensor": [[-4.61, 0, 0], [0, -4.61, 0], [0, 0, -1.67]]}], "infrared_active_frequencies_cm-1": [37, 72, 91, 135, 166, 211, 213, 244], "permittivity_that_each_adds": [2.47, 0.15, 37.0, 6.48, 0.05, 1.12, 0.08, 0.0], "other_optical_frequencies_cm-1": [], "highest_polar_longitudinal_frequency_cm-1": 245}, "ground_state": {"method": "r²SCAN+rVV10", "program": "dft", "energy_above_hull_meV_per_atom": 21, "magnetic_order": "none"}, "notes_on_the_results": {"notes": ["The least direct gap is only 0.94 eV in r²SCAN, whose gaps are usually too narrow, and spin–orbit coupling is left out, so the electronic permittivity and the figures that follow from it may be far off.", "Of the 47.3 that the ions add to the mean permittivity, 37.0 comes from the vibration at 91 cm⁻¹ (kinetic energy 39% S, 34% Bi and 27% Te) and 6.48 from that at 135 cm⁻¹ (50% S, 38% Te and 12% Bi). The lowest vibration that adds 0.1 or more is at 37 cm⁻¹ (84% Bi and 13% Te), and adds 2.47. The polar vibrations' mean frequency, weighted by what each adds and taken over inverse squares, is 84 cm⁻¹.", "The lowest optical vibration's kinetic energy is 84% Bi and 13% Te, and the highest one's 95% S.", "Spin–orbit coupling more than halves the gap in r²SCAN+rVV10, so these values, which leave it out, may be far off."]}, "run_times": {"this_property": ["r²SCAN+rVV10 finite-difference Γ-point phonons with their ground state (5 atoms, 200 k-points): 25 s on 16 vCPUs (AMD EPYC).", "r²SCAN DFPT permittivity and Born charges with their ground state (5 atoms, 200 k-points, 675-point k-mesh for the density and further k-points of its own for the field's response): 26 s on 16 vCPUs (AMD EPYC).", "Together these used 14 vCPU-minutes."]}}